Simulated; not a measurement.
{"formula": "NaSrAuSe2", "space_group": "P2/c", "property": "spin–orbit splittings at the band edges", "method": {"name": "r²SCAN with spin–orbit coupling", "program": "dft", "known_error": "In our tests on 11 semiconductors with no atom heavier than tellurium, r²SCAN's split-off energies were typically 5% under the measured ones (in Carrier and Wei, arXiv:cond-mat/0403409), while its gaps are usually too narrow, and its spin splittings have had only one test against measurement (Sakano et al., arXiv:1205.3005)."}, "notes": ["The bands, and so the gap, were made self-consistent with spin–orbit coupling, with no atom moved.", "The crystal has an inversion, which with time reversal keeps every level twofold, so no band's spins are split.", "Coordinates of k are in the reciprocal axes of the conventional cell.", "The remaining notes are on the crystal's structure and ground state.", "The gap in r²SCAN+rVV10 is typically 20 to 30% too narrow, by our tests.", "With spin–orbit coupling a gap in r²SCAN+rVV10 is usually too narrow, so it needn't be nearer the real one than the gap without."], "values": {"r²SCAN_gap_without_the_coupling_eV": 2.5, "r²SCAN_gap_with_the_coupling_eV": 2.36, "valence_top_at": "zone-boundary point k = (0.5, 0, 0)", "conduction_bottom_at": "Γ", "valence_spin_splitting_meV": 0, "valence_spin_splitting_coefficient_α_eV_Å": 0, "conduction_spin_splitting_meV": 0, "conduction_spin_splitting_coefficient_α_eV_Å": 0}, "structure": {"cell": {"a": 7.238, "b": 4.809, "c": 7.946, "beta": 103.19}, "sites": [["Na", "2e", 0, 0.4721, 0.25], ["Sr", "2f", 0.5, 0.7992, 0.25], ["Au", "2a", 0, 0, 0], ["Se", "4g", 0.2807, 0.2903, 0.0393]], "relaxed_in": "r²SCAN+rVV10", "starting_structure": "a calculated one from the Alexandria database"}, "ground_state": {"method": "r²SCAN+rVV10", "program": "dft", "energy_above_hull_meV_per_atom": 30, "magnetic_order": "none"}, "notes_on_the_results": {"notes": ["Without the coupling, neither edge is a threefold level that lies clear of the other bands, so no split-off energy is given."]}, "run_times": {"this_property": ["r²SCAN single point, 2 runs (10 atoms): 8 s (36 k-points) and 29 s (150 k-points) on 4 vCPUs (Intel Xeon).", "r²SCAN single point with band energies (10 atoms, 36 k-points, bands at 101 k-points): 6 s on 16 vCPUs (AMD EPYC).", "r²SCAN single point with band energies, 2 runs (10 atoms, 36 k-points): 15 s (bands at 20 k-points) and 25 s (bands at 47 k-points) on 4 vCPUs (Intel Xeon).", "r²SCAN+SOC single point with band energies (10 atoms, 36 k-points, with a search for the band edges over many further k-points): 6 s on 16 vCPUs (AMD EPYC).", "Together these used 8.3 vCPU-minutes."]}}